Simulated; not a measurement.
{"series": "As on Ba's site in different crystals", "what_changes": "the host, in order of its band gap", "about": "These values are gathered from the members' own records, and the series may have further members that aren't given here. A pair of members is compared in the methods that have both. The methods disagree on it if two put it in opposite orders, each by more than any stated margin, and it's otherwise too close to tell if one is within that margin. Signs are counted likewise. A percentage is null where the mean size is within the margin. Agreement between methods doesn't show that they're right.", "quantities": [{"quantity": "formation energy from the elements at 0 K, with the Fermi level in mid-gap, in eV", "methods_and_checks": ["The guest comes from its element at 0 K, and any atom that it replaces returns to its own, so no compound limits their chemical potentials. The Fermi level is in the middle of HSE06's gap, and each method has its own lowest charge there. The elements have r²SCAN's structures and magnetic orders in each method, but for weak moments and moves worth under 0.05 eV, and any change that r²SCAN found in a larger supercell is added in each. Unless it's noted otherwise, the r²SCAN and rev-vdW-DF2 values are VASP's, shifted by our DFT code's difference from it on single points in r²SCAN. The HSE06 value comes from the same code and supercells as its levels, with no dispersion forces. The rev-vdW-DF2 value comes from single points in VASP on r²SCAN's structures and spins, at each charge within 0.5 eV of the lowest in r²SCAN. HSE06's and rev-vdW-DF2's formation energies haven't been checked against measurements."], "members": [{"member": "BaTiO3 (P4mm)", "note": "The host is probably unstable at 0 K.", "r²SCAN": 4.71, "HSE06": 4.28, "rev-vdW-DF2": 4.65}, {"member": "BaTiO3 (R3m)", "r²SCAN": 4.92, "HSE06": 4.61, "rev-vdW-DF2": 4.85}], "agreement": {"margin": 0.1, "all methods": {"on_each_member's_sign": {"agree": 2, "disagree": 0}, "on_each_pair's_order": {"agree": 1, "disagree": 0}}, "HSE06 against r²SCAN": {"on_each_member's_sign": {"agree": 2, "disagree": 0}, "on_each_pair's_order": {"agree": 1, "disagree": 0}, "mean_difference": -0.37, "mean_absolute_difference_as_percent_of_the_mean_size": 7.7, "mean_absolute_difference_in_changes_between_members_as_percent_of_their_mean_size": 57.1}, "rev-vdW-DF2 against r²SCAN": {"on_each_member's_sign": {"agree": 2, "disagree": 0}, "on_each_pair's_order": {"agree": 1, "disagree": 0}, "mean_difference": -0.065, "mean_absolute_difference_as_percent_of_the_mean_size": 1.3, "mean_absolute_difference_in_changes_between_members_as_percent_of_their_mean_size": 4.8}}}]}